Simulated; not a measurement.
{"formula": "TiRhIn", "space_group": "P4/mmm", "property": "optical response and colour of a metal", "method": {"name": "r²SCAN", "program": "dft", "known_error": "In our tests on 21 metals, its reflectance near 633 nm missed the measured one by 4 percentage points in the median, but by 19 to 28 in copper, TiN and AuAl₂, and in an earlier test by 38 in VN."}, "notes": ["The spectrum is that of independent particles, without local fields or spin–orbit coupling. The free electrons' damping isn't calculated, but taken as 0.1 eV. The transitions between bands are smeared by 0.1 eV, and their lifetimes, which would smooth peaks and dips, are left out.", "A reflectance is a flat surface's at normal incidence, and the colour is that of its mirror reflection in daylight. They and ε are means over polarisations. The film is free-standing and has that mean ε, and the sunlight is AM1.5G. The sphere is far smaller than the wavelength, and a value for a range is a mean over photon energy.", "These are the figures of the magnetic order that is given, and can change much with that order. The plasma energy and colour can be far off if the moments are false.", "The lowest plasmon is taken as the first energy at which ε₁ rises through zero with an ε₂ under 2, or under 5 if that zero is sharp. The strongest peak of energy loss can lie far higher. Over 8 eV ε₁ often grazes zero, so the plasmon can be many eV wide, and another zero could have counted. Its energy hasn't been tested against measurement."], "caution": "The crystal's structure or ground state is in some doubt; see the notes after the results.", "values": {"unscreened_plasma_energy_of_free_electrons_eV": 2.04, "least_unscreened_plasma_energy_over_polarisations_eV": 1.82, "polarisation_of_plasmon_and_onset": "along c", "lowest_plasmon_eV": 13.14, "interband_onset_eV": null, "reflectance_percent": {"450 nm": 50, "550 nm": 48, "633 nm": 51, "650 nm": 51}, "permittivity_at_633_nm": {"ε1": 7.1, "ε2": 21}, "interband_ε2": {"0.5 eV": 47, "0.75 eV": 60, "1 eV": 35, "1.25 eV": 30, "1.5 eV": 21, "2 eV": 20, "3 eV": 19, "5 eV": 12}, "colour_CIELAB": {"L*": 75, "a*": 1, "b*": -1, "C*": 2}, "sunlight_absorbed_by_an_opaque_piece_percent": 46, "daylight_through_a_10_nm_film_percent": 23, "width_of_hyperbolic_range_eV": 0.0, "absorption_of_a_small_sphere_in_water_um2_per_um3": {"400 to 700 nm": 11, "700 to 1350 nm": 4.7}, "mean_interband_ε2_from_800_to_2500_nm": 39}, "structure": {"cell": {"a": 2.997, "c": 11.317}, "sites": [["Ti", "2g", 0, 0, 0.3035], ["Rh", "2h", 0.5, 0.5, 0.1688], ["In", "1a", 0, 0, 0], ["In", "1d", 0.5, 0.5, 0.5]], "relaxed_in": "r²SCAN", "starting_structure": "a calculated one from the Alexandria database"}, "ground_state": {"method": "r²SCAN", "program": "dft", "energy_above_hull_meV_per_atom": 77, "magnetic_order": "antiferromagnetic"}, "notes_on_the_results": {"notes": ["The free electrons' plasma energy is 2.04 eV (1.8 across c and 2.4 along c). The plasmon is given for light polarised along c, where the crystal conducts best. That polarisation's ε₁ first rises through zero at 0.25 eV, but with an ε₂ of 92 that is too damped to count as a plasmon. The lowest zero that is sharp, or has little loss, is the plasmon at 13.14 eV.", "Up to 8 eV, the mean ε₂ of the transitions between bands has local peaks of 63 at 0.7 eV and 20 at 4.4 eV. For light polarised along c, the ε₂ of the transitions between bands is already over 1 at 0.3 eV, the lowest energy that is looked at, so no onset is given. A clear window, in which it stays under 1 just above the plasmon, is looked for only where the plasmon lies under 5 eV.", "The absorption of a small sphere of it in water has no strong, clear peak between 0.5 and 5 eV, but rises to 40 μm² per μm³ by 5 eV. The sphere's plasmon needs ε₁ near −3.5 and a small ε₂.", "From 0.92 eV to 1.54 eV, ε₁ is negative for one polarisation and positive for another. But to count as hyperbolic it has to be larger in size than ε₂ in both, and no such range is 0.05 eV wide. Within that stretch it comes nearest at 1.36 eV, where ε is 7.6 + 25i across c and −3.6 + 28i along c.", "The remaining notes are on the crystal's structure and ground state.", "Only some starts reach its moments, and DFT often gives such a metal moments that the real one lacks, so this one's may not be real."]}, "run_times": {"this_property": ["r²SCAN single point with independent-particle optics (6 atoms, 864 k-points, 432-point k-mesh for the optics, 94 bands, k·p interpolation between the k-points, spin-polarised): 3.6 min on 4 vCPUs (Intel Xeon)."]}}